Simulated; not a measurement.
{"formula": "Pt5Se4", "space_group": "P2_1/c", "property": "relaxed structure and ground state", "method": {"name": "PBEsol", "program": "dft", "in_general": "The crystal is relaxed with density functional theory in a plane-wave PAW code, using PBEsol, a GGA functional, with spin. DFT starts from a learned potential's guess (PET-MAD or PET-OMat) where that lies near the starting structure, and from the starting structure too where the guess goes far. A few collinear magnetic orders are tried wherever a moment survives, and the relaxation keeps the starting symmetry unless such an order lowers it. All this is at 0 K, for perfectly ordered crystals, without zero-point energy, spin–orbit coupling, a Hubbard U or long-range dispersion forces."}, "values": {"volume_Å3_per_atom": 18.37, "density_g_per_cm3": 12.97, "formation_energy_eV_per_atom": -0.323, "band_gap_eV": 0.0, "magnetic_order": "none"}, "structure": {"cell": {"a": 6.573, "b": 4.624, "c": 11.094, "beta": 101.4}, "sites": [["Pt", "2a", 0, 0, 0], ["Pt", "4e", 0.2229, 0.1632, 0.674], ["Pt", "4e", 0.3316, 0.6672, 0.0023], ["Se", "4e", 0.089, 0.1357, 0.3615], ["Se", "4e", 0.4852, 0.5379, 0.3557]], "relaxed_in": "PBEsol", "starting_structure": "a measured one from the Crystallography Open Database", "before_relaxation": {"space_group": "P2_1/c", "cell": {"a": 6.577, "b": 4.61, "c": 11.122, "beta": 101.59}, "sites": [["Pt", "2a", 0, 0, 0], ["Pt", "4e", 0.223, 0.163, 0.674], ["Pt", "4e", 0.331, 0.67, 0.003], ["Se", "4e", 0.089, 0.132, 0.364], ["Se", "4e", 0.491, 0.532, 0.359]]}}, "measured": ["Measured at an unlisted temperature: a = 6.577 Å, b = 4.610 Å, c = 11.122 Å and β = 101.59° (Matković and Schubert, Journal of the Less Common Metals, 1977; COD 9012387). The relaxed volume is 0.1% larger. In the measured cell, the relaxed fractional coordinates put every atom within 0.06 Å of its measured place."], "notes_on_the_results": {"notes": ["Relaxed Pt₅Se₄: space group P2_1/c, 18 atoms in the primitive cell, 18.37 Å³ per atom, 12.97 g/cm³", "Neighbours: Pt1 has 2 Se at 2.43 Å and 4 Pt (2 at 2.66 and 2 at 2.68 Å). Pt2 has 4 Se (2 at 2.44, 1 at 2.55 and 1 at 2.59 Å) and 2 Pt at 2.65 and 2.68 Å [PtSe₄, with angles of 77 to 163°; 1 more Se at 3.41 Å]. Pt3 has 3 Se (1 at 2.44, 1 at 2.47 and 1 at 2.48 Å) and 3 Pt (1 at 2.65, 1 at 2.66 and 1 at 2.71 Å). Se1 has 4 Pt (1 at 2.43, 2 at 2.44 and 1 at 2.59 Å). Se2 has 4 Pt at 2.44 to 2.55 Å.", "Formation energy: −0.323 eV per atom, from fcc Pt (space group Fm-3m) and trigonal Se (space group P3_121).", "Magnetism: no moments. No lower state came from starting with parallel spins.", "Band gap (PBEsol): none, so it is a metal. The density of states at the Fermi level, averaged over about 0.1 eV, is 0.32 per eV per atom."]}, "run_times": {"this_calculation": ["PBEsol single point, 2 runs (18 atoms): 12 s (108 k-points, light settings) and 18 s (32 k-points, spin-polarised) on 4 vCPUs (AMD EPYC).", "PBEsol single point, 3 runs (18 atoms): from 8 s (108 k-points, spin-polarised, light settings) to 13 s (288 k-points) on 16 vCPUs (AMD EPYC), summing to 32 s.", "PBEsol relaxation, 2 runs (18 atoms): 32 s (288 k-points, 5 steps) and 39 s (120 k-points, 6 steps) on 16 vCPUs.", "PBEsol single point with band energies (18 atoms, 144 k-points, bands at 213 k-points): 19 s on 16 vCPUs (AMD EPYC).", "Together these used 35 vCPU-minutes."]}}